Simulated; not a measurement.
{"formula": "Hf2Ni2Sn", "space_group": "Cmmm", "property": "Bader charges", "method": {"name": "r²SCAN, with Bader's analysis of the density", "program": "our DFT code", "known_error": "In our tests on over 100 crystals, our DFT code's and VASP's mean charges of an element differed by 0.01 e in the median, and by about 0.3 e at most, in perchlorates, where our DFT code's match a calculation with all the electrons."}, "notes": ["A Bader charge is not an oxidation state: in a salt it's usually smaller, and in an alloy it also counts how the atoms share the space.", "Our own script averages the atoms' charges, and gives any maximum of the density on a bond between two like atoms of a non-metal or metalloid to those atoms.", "Electrons between the atoms, as in an electride, count as an atom's unless the density has a maximum there.", "The values leave out spin–orbit coupling."], "structure": {"cell": {"a": 4.008, "b": 13.063, "c": 3.281}, "sites": [["Hf", "4i", 0, 0.144, 0], ["Ni", "4j", 0, 0.304, 0.5], ["Sn", "2c", 0.5, 0, 0.5]], "relaxed_in": "r²SCAN", "starting_structure": "a calculated one from the Alexandria database"}, "values": {"mean_charges_e": {"Hf": 1.52, "Ni": -1.16, "Sn": -0.73}, "mean_basin_volumes_Å3": {"Hf": 14.6, "Ni": 15.4, "Sn": 25.8}}, "ground_state": {"method": "r²SCAN", "program": "our DFT code", "energy_above_hull_meV_per_atom": 75, "magnetic_order": "none"}, "notes_on_the_results": {"notes": ["The remaining notes are on the crystal's structure and ground state.", "Another structure of this formula, one from the Materials Project in space group P4_2/mnm, lies 45 meV per atom below the crystal."]}, "run_times": {"this_property": ["Our DFT code, r²SCAN single point with Bader charges (5 atoms, 960 k-points): 29 s on 4 vCPUs (Intel Xeon)."]}}